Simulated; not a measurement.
{"formula": "Ta6CrPt", "space_group": "I4/mmm", "property": "optical response and colour of a metal", "method": {"name": "r²SCAN", "program": "dft", "known_error": "In our tests on 21 metals, its reflectance near 633 nm missed the measured one by 4 percentage points in the median, but by 19 to 28 in copper, TiN and AuAl₂, and in an earlier test by 38 in VN."}, "notes": ["The spectrum is that of independent particles, without local fields or spin–orbit coupling. The free electrons' damping isn't calculated, but taken as 0.1 eV. The transitions between bands are smeared by 0.1 eV, and their lifetimes, which would smooth peaks and dips, are left out.", "A reflectance is a flat surface's at normal incidence, and the colour is that of its mirror reflection in daylight. They and ε are means over polarisations. The film is free-standing and has that mean ε, and the sunlight is AM1.5G. The sphere is far smaller than the wavelength, and a value for a range is a mean over photon energy.", "The lowest plasmon is taken as the first energy at which ε₁ rises through zero with an ε₂ under 2, or under 5 if that zero is sharp. The strongest peak of energy loss can lie far higher. Over 8 eV ε₁ often grazes zero, so the plasmon can be many eV wide, and another zero could have counted. Its energy hasn't been tested against measurement.", "The remaining notes are on the crystal's structure and ground state.", "r²SCAN puts the magnetic metals Cr, Fe and Co too low in energy beside many of their compounds, so one that has been made can seem unstable, most of all where that element is among its competing phases."], "values": {"unscreened_plasma_energy_of_free_electrons_eV": 4.51, "least_unscreened_plasma_energy_over_polarisations_eV": 3.74, "polarisation_of_plasmon_and_onset": "across c", "lowest_plasmon_eV": 21.65, "interband_onset_eV": null, "reflectance_percent": {"450 nm": 53, "550 nm": 58, "633 nm": 63, "650 nm": 64}, "permittivity_at_633_nm": {"ε1": -7.3, "ε2": 24}, "interband_ε2": {"0.5 eV": 93, "0.75 eV": 63, "1 eV": 54, "1.25 eV": 46, "1.5 eV": 35, "2 eV": 23, "3 eV": 16, "5 eV": 11}, "plasmonic_quality_−ε1/ε2_at_633_nm": 0.31, "colour_CIELAB": {"L*": 81, "a*": 2, "b*": 5, "C*": 5}, "sunlight_absorbed_by_an_opaque_piece_percent": 35, "daylight_through_a_10_nm_film_percent": 21, "width_of_hyperbolic_range_eV": 0.0, "absorption_of_a_small_sphere_in_water_um2_per_um3": {"400 to 700 nm": 14, "700 to 1350 nm": 3.6}, "mean_interband_ε2_from_800_to_2500_nm": 55}, "structure": {"cell": {"a": 4.538, "c": 13.089}, "sites": [["Ta", "4e", 0, 0, 0.2476], ["Ta", "8g", 0, 0.5, 0.1213], ["Cr", "2a", 0, 0, 0], ["Pt", "2b", 0, 0, 0.5]], "relaxed_in": "r²SCAN", "starting_structure": "a calculated one from the Alexandria database"}, "ground_state": {"method": "r²SCAN", "program": "dft", "energy_above_hull_meV_per_atom": 113, "magnetic_order": "none"}, "notes_on_the_results": {"notes": ["The free electrons' plasma energy is 4.51 eV (4.8 across c and 3.7 along c). The plasmon is given for light polarised across c, where the crystal conducts best. That polarisation's ε₁ first rises through zero at 5.16 eV, but with an ε₂ of 11 that is too damped to count as a plasmon. The lowest zero that is sharp, or has little loss, is the plasmon at 21.65 eV.", "Up to 8 eV, the mean ε₂ of the transitions between bands has a local peak of 14 at 5.8 eV. For light polarised across c, the ε₂ of the transitions between bands is already over 1 at 0.3 eV, the lowest energy that is looked at, so no onset is given. A clear window, in which it stays under 1 just above the plasmon, is looked for only where the plasmon lies under 5 eV.", "The absorption of a small sphere of it in water has no strong, clear peak between 0.5 and 5 eV, but rises to 43 μm² per μm³ by 5 eV. The sphere's plasmon needs ε₁ near −3.5 and a small ε₂.", "From 2.80 eV to 3.75 eV, ε₁ is negative for one polarisation and positive for another, and that is the widest of several such stretches. But to count as hyperbolic it has to be larger in size than ε₂ in both, and no such range is 0.05 eV wide. Within that stretch it comes nearest at 3.29 eV, where ε is −2.5 + 16i across c and 1.7 + 16i along c."]}, "run_times": {"this_property": ["r²SCAN single point with independent-particle optics (8 atoms, 512 k-points, 137 bands, k·p interpolation between the k-points): 72 s on 4 vCPUs (AMD EPYC)."]}}